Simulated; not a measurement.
{"formula": "CsBeScSe3", "space_group": "Cmcm", "property": "refractive index and optical absorption", "method": {"name": "r²SCAN+rVV10 by independent particles, moved to HSE06's gap, without excitons, local fields, phonons or spin–orbit coupling", "program": "dft", "known_error": "In our tests on 54 crystals with direct gaps over 1.2 eV, it missed the refractive index measured below the gap by 3% on average, while Abbe numbers were about a quarter too high, and absorption near the edge was often only half the measured."}, "notes": ["The onsets share the error of HSE06's gap. In our tests on 150 semiconductors to which it gave 1 to 4 eV, HSE06 missed the measured gap by 0.3 eV on average, and was up to about 1 eV too narrow in ionic ones.", "Coordinates of k are in the reciprocal axes of the conventional cell.", "The remaining notes are on the crystal's structure and ground state.", "The gap in r²SCAN+rVV10 is typically 20 to 30% too narrow, by our tests."], "caution": "Some of these results are doubtful; see the notes after them.", "structure": {"cell": {"a": 3.864, "b": 15.814, "c": 10.293}, "sites": [["Cs", "4c", 0, 0.2616, 0.25], ["Be", "4c", 0, 0.5387, 0.25], ["Sc", "4a", 0, 0, 0], ["Se", "4c", 0, 0.9521, 0.25], ["Se", "8f", 0, 0.3885, 0.565]], "relaxed_in": "r²SCAN+rVV10", "starting_structure": "a calculated one, made by putting other elements into a structure from the Materials Project or the Crystallography Open Database and relaxing it with the learned potential PET-OMat"}, "values": {"refractive_index_at_long_wavelengths": 2.34, "electronic_permittivity": 5.49, "refractive_index_at_589_nm": 2.52, "refractive_index_at_589_nm_by_polarisation": {"along a": 2.63, "along b": 2.36, "along c": 2.55}, "birefringence_at_long_wavelengths": 0.156, "birefringence_at_589_nm": 0.272, "abbe_number": null, "onset_of_direct_absorption_at_1_per_μm_eV": 2.59, "onset_above_band_gap_eV": 0.07, "onset_of_direct_absorption_at_10_per_μm_eV": 3.14, "direct_absorption_at_589_nm_per_μm": 0, "efficiency_of_an_ideal_solar_cell_0.5_μm_thick_by_direct_absorption_percent": 10.3}, "ground_state": {"method": "r²SCAN+rVV10", "program": "dft", "energy_above_hull_meV_per_atom": 0, "magnetic_order": "none"}, "notes_on_the_results": {"notes": ["Every transition is moved up by 0.58 eV, which makes the least direct gap 2.59 eV, as in HSE06. The band gap in HSE06 is 2.52 eV, and without phonons nothing is absorbed between the two.", "The transition across r²SCAN+rVV10's least direct gap, at the zone-boundary point k = (0, 1, 0), is allowed: its Kane energy 2|p|²/m is 1.06 eV, as a mean over polarisations (3.2 along a, 0.00 along b and 0.00 along c).", "Some polarisation reaches 1 per μm at 2.59 eV, and at 3.10 eV all of them do, a spread of 0.51 eV. By axis, it is first reached at 2.59 eV along a, 3.10 eV along b and 3.00 eV along c.", "Up to 10 eV, the mean ε₂, smoothed by 0.1 eV, has peaks of 5.1 at 4.3 eV, 7.1 at 5.1 eV and 7.5 at 7.7 eV.", "The mean index rises by 0.2439 from 656 to 486 nm, for an Abbe number of 6.2, which doesn't count, since the crystal absorbs at or near those wavelengths.", "Sunlight (AM1.5G) offers 5.9 mA/cm² above the band gap of 2.52 eV, of which a film 500 nm thick on a mirror, with no reflection at its front, absorbs 5.1 by direct transitions. With only the radiative loss of a perfect absorber with that gap, a film's efficiency would be 10.3%.", "Spin–orbit coupling, which is left out, narrows the band gap by 0.08 eV, and may move the onsets by as much."]}, "run_times": {"this_property": ["HSE06 single point with band energies (12 atoms, 48 k-points, bands at 2 k-points): 25 s on 16 vCPUs (Intel Xeon).", "r²SCAN+rVV10 single point with independent-particle optics (12 atoms, 81 k-points, 137 bands, k·p interpolation between the k-points): 1.8 min on 4 vCPUs (Intel Xeon).", "r²SCAN+rVV10 single point with independent-particle optics (12 atoms, 81 k-points, 1 k-point for the optics, 32 empty bands): 57 s on 4 vCPUs (Intel Xeon).", "Together these used 18 vCPU-minutes."]}}